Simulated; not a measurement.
{"formula": "TaNbO5", "space_group": "Cc", "property": "Seebeck coefficient against doping and temperature", "of": {"carriers": "holes"}, "method": {"name": "Boltzmann equation at a constant relaxation time, on HSE06's bands with spin–orbit coupling, as our own script fitted them to its levels and r²SCAN's", "program": "The DFT code and BoltzTraP2 26.3.1", "known_error": "In our only tests with gaps over 1 eV in r²SCAN, on three oxides and TiCoSb, whose gaps reach 2.2 eV, it fell short of all 14 measured coefficients, typically by a third."}, "notes": ["BoltzTraP2 interpolated the bands from 267 k-points that symmetry leaves distinct, and misses further points near the edges by about 1 meV.", "Each mass is that of one parabolic band with as many holes and the same conductivity or Seebeck coefficient.", "The values without an axis are for grains of all orientations side by side. In so low a symmetry the axes are the conductivity's principal ones, which are found anew at each doping and temperature.", "While one sign of carrier conducts, the coefficient depends on how the relaxation time changes with energy, and not on its length. The second set of values has scattering in proportion to the density of states, which in doped crystals missed measurements by more, nearly always falling short, and sometimes had the wrong sign.", "Doping only moves the Fermi level in the static crystal's bands, which is crude at 10²¹ per cm³. Phonon drag and polarons are left out, and whether the crystal can be so doped or so heated isn't calculated.", "The remaining notes are on the crystal's structure and ground state.", "Another structure of this formula, one from our own calculations in space group P-1, lies 47 meV per atom below the crystal.", "In a wide-gap oxide of Ti, V, Nb, Ta, Mo or W, the gap in r²SCAN is typically 0 to 15% below the measured edge of absorption, by our tests."], "caution": "Some of these results are doubtful; see the notes after them.", "structure": {"cell": {"a": 8.301, "b": 6.425, "c": 7.726, "beta": 117.77}, "sites": [["Ta", "4a", 0, 0.0145, 0], ["Nb", "4a", 0.0032, 0.4426, 0.3179], ["O", "4a", 0.0026, 0.0965, 0.2367], ["O", "4a", 0.0305, 0.2961, 0.9322], ["O", "4a", 0.2405, 0.4505, 0.3386], ["O", "4a", 0.2679, 0.0347, 0.6163], ["O", "4a", 0.4852, 0.2049, 0.0181]], "relaxed_in": "r²SCAN", "starting_structure": "a calculated one from the Alexandria database"}, "values": {"net_doping_per_cm3": [1e+18, 1e+19, 1e+20, 1e+21], "seebeck_coefficient_microvolt_per_K": {"300 K": [638, 440, 251, 111], "600 K": [756, 558, 362, 183], "900 K": [812, 614, 417, 226]}, "seebeck_coefficient_with_scattering_by_density_of_states_microvolt_per_K": {"300 K": [564, 367, 177, 31], "600 K": [667, 469, 274, 107], "900 K": [738, 539, 343, 163]}, "seebeck_coefficient_by_axis_microvolt_per_K": {"best conducting": {"300 K": [630, 432, 243, 112], "600 K": [761, 564, 370, 209], "900 K": [841, 643, 445, 253]}, "second": {"300 K": [630, 432, 242, 93], "600 K": [734, 536, 340, 160], "900 K": [793, 594, 397, 208]}, "third": {"300 K": [665, 468, 278, 133], "600 K": [774, 576, 376, 172], "900 K": [792, 594, 396, 200]}}, "conductivity_over_relaxation_time_1e18_per_ohm_m_s": {"300 K": [0.011, 0.11, 1.0, 9.3], "600 K": [0.0088, 0.088, 0.87, 7.9], "900 K": [0.0074, 0.074, 0.74, 6.9]}, "conductivity_over_relaxation_time_by_axis_1e18_per_ohm_m_s": {"best conducting": {"300 K": [0.013, 0.12, 1.2, 11], "600 K": [0.0098, 0.098, 0.98, 9.4], "900 K": [0.0092, 0.092, 0.92, 9.2]}, "second": {"300 K": [0.012, 0.12, 1.2, 9.6], "600 K": [0.0089, 0.089, 0.87, 7.4], "900 K": [0.0068, 0.068, 0.67, 6.1]}, "third": {"300 K": [0.0071, 0.071, 0.72, 7.7], "600 K": [0.0076, 0.076, 0.75, 6.9], "900 K": [0.0063, 0.063, 0.62, 5.6]}}, "fermi_level_below_the_valence_band_top_eV": {"300 K": [-0.12, -0.06, 0.0, 0.1], "600 K": [-0.32, -0.2, -0.08, 0.06], "900 K": [-0.54, -0.36, -0.18, 0.02]}, "conductivity_mass_in_electron_masses": {"300 K": [2.7, 2.7, 2.7, 3.0], "600 K": [3.2, 3.2, 3.2, 3.6], "900 K": [3.8, 3.8, 3.8, 4.1]}, "seebeck_mass_in_electron_masses": {"300 K": [3.1, 3.1, 3.2, 4.1], "600 K": [3.8, 3.8, 3.9, 4.1], "900 K": [3.9, 3.9, 4.0, 4.0]}, "highest_power_factor_over_relaxation_time_1e10_W_per_m_K2_s": {"300 K": 12, "600 K": 27, "900 K": 36}, "doping_at_that_power_factor_per_cm3": {"300 K": 1e+21, "600 K": 1e+21, "900 K": 1e+21}, "seebeck_coefficient_at_that_power_factor_microvolt_per_K": {"300 K": 111, "600 K": 183, "900 K": 226}, "gap_of_these_bands_eV": 4.31}, "ground_state": {"method": "r²SCAN", "program": "dft", "energy_above_hull_meV_per_atom": 50, "magnetic_order": "none"}, "notes_on_the_results": {"notes": ["The bands are r²SCAN's, corrected by a fit to HSE06's own levels at 42 k-points. Near the edges the fit misses a point that is left out of it by about 6 meV, on average.", "The bands have a gap of 4.31 eV, against a gap of 3.31 eV in r²SCAN with spin–orbit coupling.", "Within 0.3 eV of their top, the valence bands have maxima at Γ (one valley), at the zone-boundary point k = (0.5, 0.5, 0) (2 valleys, 0.09 eV lower) and at a point near k = (0.31, 0.26, 0.01) (4 valleys, 0.21 eV lower). Here k is in the reciprocal axes of the conventional cell. Valleys with a barrier of under 15 meV between them count as one.", "The highest power factor is sought among the dopings of 10¹⁷ to 10²¹ per cm³ that give the coefficient the carriers' own sign, and leave the Fermi level within 0.5 eV of the gap. At 300, 600 and 900 K it is still rising at one of those limits."]}, "run_times": {"this_property": ["r²SCAN+SOC single point with band energies, 6 runs (14 atoms, 60 k-points): from 15 s (bands at 68 k-points) to 42 s (bands at 80 k-points) on 16 vCPUs, summing to 2.7 min.", "Gaussian-process model of a hybrid's correction to the bands, 3 runs: 3 s each on 4 vCPUs (AMD EPYC), summing to 9 s.", "HSE06+SOC single point with band energies, 2 runs (14 atoms, 30 k-points, light settings): 3.1 min (bands at 12 k-points) and 3.3 min (bands at 18 k-points) on 16 vCPUs.", "BoltzTraP2, band interpolation and Boltzmann transport (14 atoms, 26 bands, 267 irreducible k-points): 15 s on 4 vCPUs (AMD EPYC).", "BoltzTraP2, band interpolation and search for valleys (14 atoms, 26 bands, 267 irreducible k-points): 6 s on 4 vCPUs (AMD EPYC).", "Together these used 2.5 vCPU-hours."]}}